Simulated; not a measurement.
{"formula": "Mn2Ni3Ir3", "space_group": "Pmmm", "property": "plasma frequency and Fermi velocity", "method": {"name": "r²SCAN", "program": "The DFT code and BoltzTraP2 26.3.1", "known_error": "In our tests on 28 metals, its plasma frequencies missed the measured ones by 13% in the median and were mostly too high, most of all in the magnets Fe and FeSn, at 1.7 and 2.6 times the measured."}, "notes": ["BoltzTraP2 interpolated the bands from 855 irreducible k-points. The sums over the Fermi surface are at 300 K, without spin–orbit coupling. The plasma frequency is Drude's, unscreened. All electrons are taken to have one mean free path λ, which isn't calculated. Correlations that make electrons heavier are left out.", "These are the figures of the magnetic order that is given, and can change much with that order.", "The remaining notes are on the crystal's structure and ground state.", "r²SCAN can give a metal moments that are too large, or that the real one lacks, and can choose the wrong order."], "caution": "The crystal's structure or ground state is in some doubt; see the notes after the results.", "values": {"plasma_frequency_eV": 4.3, "rms_fermi_velocity_1e5_m_per_s": 3.2, "resistivity_times_mean_free_path_1e-16_ohm_m2": 9.74, "lowest_plasma_frequency_eV": 3.0, "highest_plasma_frequency_eV": 4.91, "resistivity_times_mean_free_path_along_best_axis_1e-16_ohm_m2": 7.71, "resistivity_times_mean_free_path_along_worst_axis_1e-16_ohm_m2": 17.3, "spin_polarisation_of_current_percent": 3}, "structure": {"cell": {"a": 3.734, "b": 3.74, "c": 7.195}, "sites": [["Mn", "2q", 0, 0, 0.2459], ["Ni", "1b", 0.5, 0, 0], ["Ni", "2t", 0.5, 0.5, 0.2455], ["Ir", "1d", 0.5, 0, 0.5], ["Ir", "1e", 0, 0.5, 0], ["Ir", "1g", 0, 0.5, 0.5]], "relaxed_in": "r²SCAN", "starting_structure": "a calculated one from the Alexandria database"}, "ground_state": {"method": "r²SCAN", "program": "dft", "energy_above_hull_meV_per_atom": 65, "magnetic_order": "ferromagnetic", "kind_of_order_is_decided_in_this_method": false}, "notes_on_the_results": {"notes": ["The plasma frequency is 4.91 eV along a, 4.71 along b and 3.00 along c, with a root mean square of 4.30.", "The resistivity times λ is 7.71 × 10⁻¹⁶ Ω m² along a, 8.30 along b and 17.3 along c, with a harmonic mean of 9.74.", "The mean plasma frequency is 3.08 eV for the majority spin and 3.00 eV for the minority spin, which add in squares. In these sums the two spins have 0.61 and 0.26 states per eV and atom, with root-mean-square velocities of 2.73 and 4.10 × 10⁵ m/s. With one relaxation time, the current's spin polarisation is 3%, in favour of the majority spin.", "The remaining notes are on the crystal's structure and ground state.", "The magnetic order is undecided, since the lowest states are too close to rank with confidence."]}, "run_times": {"this_property": ["r²SCAN single point with band energies, 6 runs (8 atoms, 896 k-points, spin-polarised): from 16 s (bands at 343 k-points) to 29 s (bands at 320 k-points) on 16 vCPUs (AMD EPYC), summing to 2.4 min.", "BoltzTraP2, band interpolation and Boltzmann transport, 3 runs (8 atoms, 19 bands): from 7 s (135 irreducible k-points) to 12 s (855 irreducible k-points) on 4 vCPUs (Intel Xeon), summing to 28 s.", "Together these used 40 vCPU-minutes."]}}